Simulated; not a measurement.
{"formula": "HfTiN2", "space_group": "P6_3/mmc", "property": "Bader charges", "method": {"name": "r²SCAN, with Bader's analysis of the density", "program": "our DFT code", "known_error": "In our tests on over 100 crystals, our DFT code's and VASP's mean charges of an element differed by 0.01 e in the median, and by about 0.3 e at most, in perchlorates, where our DFT code's match a calculation with all the electrons."}, "notes": ["A Bader charge is not an oxidation state: in a salt it's usually smaller, and in an alloy it also counts how the atoms share the space.", "Our own script averages the atoms' charges, and gives any maximum of the density on a bond between two like atoms of a non-metal or metalloid to those atoms.", "Electrons between the atoms, as in an electride, count as an atom's unless the density has a maximum there.", "The values leave out spin–orbit coupling."], "caution": "The crystal's structure or ground state is in some doubt; see the notes after the results.", "values": {"mean_charges_e": {"Hf": 2.2, "Ti": 1.59, "N": -1.89}, "mean_basin_volumes_Å3": {"Hf": 10.1, "Ti": 9.4, "N": 11.6}}, "structure": {"cell": {"a": 3.094, "c": 10.312}, "sites": [["Hf", "2a", 0, 0, 0], ["Ti", "2c", "1/3", "2/3", 0.25], ["N", "4f", "1/3", "2/3", 0.6231]], "relaxed_in": "r²SCAN", "starting_structure": "a calculated one from the Alexandria database"}, "ground_state": {"method": "r²SCAN", "program": "our DFT code", "energy_above_hull_meV_per_atom": 51, "magnetic_order": "none"}, "notes_on_the_results": {"notes": ["The remaining notes are on the crystal's structure and ground state.", "Another structure of this formula, one from Alexandria in space group I4_1/amd, lies 12 meV per atom below the crystal.", "The ground state's bands, in r²SCAN, touch or overlap only slightly, and that functional can close a real gap."]}, "run_times": {"this_property": ["Our DFT code, r²SCAN single point with Bader charges (8 atoms, 1,280 k-points): 14 s on 4 vCPUs (AMD EPYC)."]}}